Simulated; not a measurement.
{"formula": "Pd2Sn", "space_group": "Pnma", "property": "pair of antisites", "of": {"defect": "Pd and Sn on each other's sites", "charge": 0}, "method": {"name": "r²SCAN supercell, relaxed in a fixed cell", "program": "dft", "known_error": "It wasn't checked against measurement; in seven tests a larger cell changed it by up to 0.34 eV, and may change it by more where the two atoms aren't neighbours or leave their sites."}, "notes": ["Two nearby atoms of unlike elements, from among Pd and Sn, were exchanged in a supercell of 48 atoms that repeats every 10.0 Å, and all atoms were relaxed in the fixed cell.", "An element's sites are numbered in the order in which the structure lists them.", "The values leave out spin–orbit coupling."], "structure": {"cell": {"a": 5.701, "b": 4.335, "c": 8.16}, "sites": [["Pd", "4c", 0.0479, 0.25, 0.2079], ["Pd", "4c", 0.1718, 0.25, 0.5603], ["Sn", "4c", 0.205, 0.25, 0.8881]], "relaxed_in": "r²SCAN", "starting_structure": "a calculated one from the Materials Project"}, "values": {"energy_to_exchange_two_nearby_atoms_eV": 1.94}, "ground_state": {"method": "r²SCAN", "program": "dft", "energy_above_hull_meV_per_atom": 0, "magnetic_order": "none"}, "notes_on_the_results": {"notes": ["The cheapest pair is Pd2–Sn (2.69 Å), whose exchange takes 1.94 eV.", "The mean distance to the atoms that were nearest to each site goes from 2.80 to 3.16 Å with Sn on Pd2's site (4 Pd and 3 Sn, which end at 2.54 to 3.63 Å) and from 2.76 to 2.97 Å with Pd on Sn's site (8 Pd and 1 Sn, which end at 2.54 to 3.69 Å). The distances that shorten by 0.4 Å or more, to under 3.6 Å, are 2 Pd–Sn from 3.67 to 2.77 Å, 1 Pd–Sn from 4.21 to 3.14 Å, 1 Pd–Sn from 3.63 to 3.14 Å, 1 Pd–Sn from 3.83 to 3.17 Å, 2 Sn–Sn from 3.67 to 3.25 Å and 1 Pd–Pd from 4.21 to 3.38 Å. Besides, 1 Sn and 1 Pd move by 1.0 to 1.1 Å.", "The final run's finer k-points raised the swap's energy by 0.10 eV, which is included. A learned potential (PET-OMat) gave DFT its first guesses, and found no other low minimum by pushing the atoms around this pair, leaving aside any in which it goes back. Also relaxed: Pd1–Sn (2.72 Å), 0.20 eV higher; Pd2–Sn (2.68 Å), 0.21 eV higher; Pd1–Sn (2.97 Å), 0.27 eV higher; Pd1–Sn (2.76 Å), 0.47 eV higher; Pd2–Sn (3.07 Å), 0.99 eV higher. That comparison is only on the relaxation's coarser k-points."]}, "run_times": {"this_property": ["The learned potential PET-OMat, relaxations of a supercell with an antisite pair (48 atoms, 6 defect positions): 39 s on 16 vCPUs (AMD EPYC).", "r²SCAN relaxation in a fixed cell, 7 runs (48 atoms, 3×3×3 k-mesh): from 53 s to 85 s (both of those: 4 steps) on 16 vCPUs (AMD EPYC), summing to 8.3 min.", "r²SCAN single point, 14 runs: from 19 s (12 atoms, 768 k-points) to 2.7 min (48 atoms, 192 k-points) on 16 vCPUs (AMD EPYC), summing to 24 min.", "r²SCAN single point (12 atoms, 108 k-points): 13 s on 4 vCPUs (AMD EPYC).", "Together these used 8.7 vCPU-hours.", "Its runs, timed or not, include those on the perfect crystal."]}}